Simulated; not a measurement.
{"formula": "Fe2Mo3O8", "space_group": "Cmc2_1", "property": "a calculation that gave no result", "of": {"calculation": "magnetocrystalline anisotropy", "settings": {"functional": "r2SCAN", "self-consistent": false}}, "method": {"name": "magnetocrystalline anisotropy, for the crystal as relaxed in r²SCAN+U (U = 2.5 eV on Fe and 2.7 eV on Mo)", "program": "dft"}, "notes": ["The remaining notes are on the crystal's structure and ground state.", "In our tests on oxides, the gap in r²SCAN with a U missed measured ones by 0.5 eV on average, and was about as often too wide as too narrow.", "r²SCAN+U can choose the wrong magnetic order, or give one to a crystal that really has none.", "With a U, an order of the d orbitals can distort a crystal far more than it really does.", "A U works against bonds between atoms of Mo or W, and favours moments in their place: in our tests with r²SCAN, it removed the pairs of MoO₂'s measured structure, and took the real La₂Mo₂O₇ from 9 to 67 meV per atom above the hull. This crystal has such bonds, so its energy above the hull is probably too high."], "caution": "The crystal's structure or ground state is in some doubt; see the notes after the results.", "structure": {"cell": {"a": 5.778, "b": 10.014, "c": 10.13}, "sites": [["Fe", "4a", 0, 0.1684, 0], ["Fe", "4a", 0, 0.1685, 0.4403], ["Mo", "4a", 0, 0.3548, 0.7371], ["Mo", "8b", 0.2182, 0.4275, 0.2373], ["O", "4a", 0, 0.0152, 0.8528], ["O", "4a", 0, 0.1654, 0.6345], ["O", "4a", 0, 0.3333, 0.1218], ["O", "4a", 0, 0.4996, 0.3775], ["O", "8b", 0.2342, 0.2449, 0.8471], ["O", "8b", 0.2496, 0.0826, 0.1229]], "relaxed_in": "r²SCAN+U (U = 2.5 eV on Fe and 2.7 eV on Mo)", "starting_structure": "a measured one from the Crystallography Open Database"}, "ground_state": {"method": "r²SCAN+U", "program": "dft", "energy_above_hull_meV_per_atom": 94, "magnetic_order": "antiferromagnetic"}, "notes_on_the_results": {"notes": ["The anisotropy is not settled, since the spins' response to spin–orbit coupling comes out unstable. An unstable response may be the method's fault, or the calculated collinear order may be no minimum.", "The remaining notes are on the crystal's structure and ground state.", "The crystal's structure is within 0.1 Å of space group P6_3mc.", "The crystal's relaxation began in space group P6_3mc with 26 atoms in the primitive cell, and didn't keep that symmetry.", "Started from a learned potential's guess instead, DFT relaxes the crystal into another form, with space group Cmc2_1 and 12.08 Å³ per atom, which is 5 meV per atom lower, and which the energy above the hull doesn't count."]}, "run_times": {"this_calculation": ["r²SCAN single point with force-theorem magnetic anisotropy, stopped by an error, 3 runs (26 atoms, 32 k-points, spin-polarised): 92 s to 3.0 min each on 16 vCPUs (AMD EPYC), summing to 6.5 min."]}}